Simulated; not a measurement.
{"formula": "Nb5Si3", "space_group": "I4/mcm", "property": "surface energy and work function", "of": {"face": "(1 0 1)", "termination": "half a plane of Si, with Nb at 0.38 Å beneath it as cut"}, "method": {"name": "r²SCAN on a slab", "program": "dft", "known_error": "In our r²SCAN tests, work functions were 0.2 eV too low on average and up to 0.7 (37 faces of 16 crystals), and five elements' mean surface energies within 21% of measurement; compounds' are untested."}, "notes": ["The surface stress is rough: in our test on one face of a metal, it went from 0.8 to 1.9 N/m with the mesh and the thickness.", "The cut leaves half of one plane on each side, and a face that ends in a whole plane can have very different values.", "The cut breaks 29.1 Nb–Si (2.59 to 2.97 Å) and 26.8 Nb–Nb (3.02 to 3.47 Å) bonds per nm², for the two new faces together.", "The slab is bare and stoichiometric. A learned potential (PET-OMat) chose its cut and starting positions, from which r²SCAN relaxed it. A reconstruction may have been missed, and no other thickness was tried."], "caution": "The crystal's structure or ground state is in some doubt; see the notes after the results.", "values": {"surface_energy_J_per_m2": 2.66, "work_function_eV": 4.11, "tensile_surface_stress_averaged_over_directions_N_per_m": 2.2, "outer_atoms_move_out_from_slab_middle_A": {"Si": -0.24}}, "structure": {"cell": {"a": 6.586, "c": 11.882}, "sites": [["Nb", "4c", 0, 0, 0], ["Nb", "16l", 0.1664, 0.6664, 0.1487], ["Si", "4a", 0, 0, 0.25], ["Si", "8h", 0.3713, 0.8713, 0]], "relaxed_in": "r²SCAN", "starting_structure": "a measured one from the Crystallography Open Database", "slab": {"atoms": 64, "thickness_A": 11.5, "surface_cell": {"a": 6.59, "b": 13.58, "gamma": 90.0}}}, "ground_state": {"method": "r²SCAN", "program": "dft", "energy_above_hull_meV_per_atom": 0, "magnetic_order": "none"}, "notes_on_the_results": {"notes": ["Another cut of this face gives 2.67 J/m², as the mean of its two sides.", "The remaining notes are on the crystal's structure and ground state.", "Learned potentials relaxed some other structures of this formula and put them higher, and DFT didn't calculate them, so one may still be lower."]}, "run_times": {"this_property": ["The learned potential PET-OMat, first guess at the structure, which DFT may not use (16 atoms): 7 s on 4 vCPUs (Intel Xeon).", "The learned potential PET-OMat, screening and relaxations of candidate slabs, 4 runs (at most 112 atoms): from 42 s (1 face) to 2.9 min (13 faces) on 16 vCPUs (AMD EPYC), summing to 5.6 min.", "r²SCAN relaxation in a fixed cell, 8 runs (cell with vacuum): from 83 s (32 atoms, 36 k-points, 4 steps) to 30 min (96 atoms, 12 k-points, 7 steps) on 16 vCPUs, summing to 78 min.", "r²SCAN single point, 15 runs: from 18 s (16 atoms, 864 k-points) to 6.2 min (96 atoms, 24 k-points, cell with vacuum) on 16 vCPUs, summing to 30 min.", "Together these used 30 vCPU-hours.", "These runs were for 8 cuts of its faces together."]}}